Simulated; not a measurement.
{"formula": "Y2ZnS4", "space_group": "Pnma", "property": "point defect", "of": {"defect": "interstitial Y"}, "method": {"name": "HSE06 supercell at one k-point, with the atoms held where r²SCAN left them after a search in PBEsol, and corrected for its size", "program": "VASP 6.6.1, with our DFT code for the band gap and the permittivities, and pydefect 0.10.1 for the correction", "known_error": "This sort of defect wasn't checked systematically, but donors' levels deeper than 0.1 eV were 0.3 eV from measured ones on average, and anion vacancies' 0.5 eV."}, "notes": ["Charges from +3 to +1 were calculated, in a supercell of 56 atoms whose images lie 10.1 Å apart. There, at one mean-value k-point, away from Γ, VASP relaxed eight defect structures with PBEsol, and then, with r²SCAN, the best at each charge that the defect held. A relaxation stops, often at its first step in the second functional, once it is predicted to gain under 4 meV more in the first or 8 meV in the second, and that gain is counted. One that runs out of steps may have up to 50 meV left. The size correction (after Kumagai and Oba) uses a static permittivity of 11.8 to 14.0 by axis.", "Each charge's spin was chosen at a k-point that splits degenerate levels, and in PBEsol unless another came close there, so a higher one may be the true one. Only its likeliest places were calculated, so a lower one may have been missed. Only the nearest neighbours are listed, so longer bonds may be left out.", "The remaining notes are on the crystal's structure and ground state.", "The gap in r²SCAN is typically 20 to 30% too narrow, by our tests."], "caution": "Some of these results are doubtful; see the notes after them.", "structure": {"cell": {"a": 13.518, "b": 7.892, "c": 6.306}, "sites": [["Y", "4a", 0, 0, 0], ["Y", "4c", 0.2336, 0.25, 0.4947], ["Zn", "4c", 0.4081, 0.25, 0.912], ["S", "4c", 0.0687, 0.25, 0.7414], ["S", "4c", 0.4096, 0.25, 0.2738], ["S", "8d", 0.1679, 0.5158, 0.2463]], "relaxed_in": "r²SCAN", "starting_structure": "a calculated one from the Materials Project"}, "values": {"host_band_gap_eV": 3.38, "stable_charges": [3, 2, 1, 0], "further_charges_may_be_stable": true, "transition_levels": [{"charges": "+3/+2", "above_valence_band_eV": 2.16, "below_conduction_band_eV": 1.23}, {"charges": "+2/+1", "above_valence_band_eV": 2.68, "below_conduction_band_eV": 0.71}, {"charges": "+1/0", "above_valence_band_eV": null, "below_conduction_band_eV": null}]}, "ground_state": {"method": "r²SCAN", "program": "our DFT code", "energy_above_hull_meV_per_atom": 17, "magnetic_order": "none"}, "notes_on_the_results": {"notes": ["VASP then ran HSE06 on three of the defect's structures and on the perfect cell, with the atoms held. Those are the states that were stable in r²SCAN or might become so, and the hybrid hasn't tested any other charge. The valence-band top is the perfect cell's highest level, moved by r²SCAN's step from its k-point to the true top, and the gap of 3.4 eV is HSE06's by our DFT code.", "As the Fermi level rises through the gap, the defect's charge goes from +3 to +2, then +1, then 0. (+3/+2) lies 2.16 eV above the valence-band top and 1.23 eV below the conduction-band bottom. (+2/+1) lies 2.68 eV above the valence-band top and 0.71 eV below the conduction-band bottom. (+1/0) isn't settled: at a charge of 0, its electron might trap itself in so polar a crystal, and no distortion that would trap it was calculated. It isn't known whether the defect can turn negative.", "Counting from the valence-band top, the study from r²SCAN's energies, in the same gap, has (+3/+2) at 2.10 eV; (+2/+1) at 2.59 eV; (+1/0) not settled.", "At a charge of +3, it has 6 S at 2.66 to 2.84 Å and 1 Zn at 2.93 Å. At a charge of +2, with one unpaired electron and 44% of the atoms' spin on one Y, it has 6 S at 2.70 to 2.88 Å and 1 Zn at 2.93 Å. At a charge of +1, it has 6 S at 2.71 to 2.89 Å and 1 Zn at 2.90 Å.", "HSE06 often makes so wide a gap too narrow, by a few tenths of an eV or, in the widest, by over 2 eV, so levels may lie further from one edge or both than is given, and one just inside the true gap may be missed.", "The remaining notes are on the crystal's structure and ground state.", "Learned potentials relaxed some other structures of this formula and put them higher, and DFT didn't calculate them, so one may still be lower."]}, "run_times": {"this_property": ["Our DFT code, r²SCAN single point (28 atoms, 18 k-points): 12 s on 4 vCPUs (AMD EPYC 9R45).", "Our DFT code, HSE06 single point (28 atoms, 18 k-points): 1.9 min on 32 vCPUs (AMD EPYC).", "Our DFT code, r²SCAN single point with band energies (28 atoms, 32 k-points, bands at 4 k-points): 35 s on 4 vCPUs (Intel Xeon 6975P-C).", "Our DFT code, r²SCAN DFPT Γ-point phonons, permittivity and Born charges with their ground state (28 atoms, 24 k-points, further k-points of its own for the field's response): 6.5 min on 16 vCPUs (AMD EPYC).", "pydefect, finite-size charge corrections, 14 runs: 2 to 3 s each on 4 vCPUs, summing to 29 s.", "Its runs, timed or not, include those on the perfect crystal, and the semilocal search for the defect's structures."]}}